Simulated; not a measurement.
{"formula": "NaBaGaS3", "space_group": "Pnma", "property": "orbital make-up of the electronic states", "method": {"name": "r²SCAN, with Löwdin's projections of the states", "program": "our DFT code", "known_error": "In our tests on 61 crystals, our DFT code and VASP agreed within 0.05 eV on a centre and 1 point on a share nine times in ten, but another choice of orbitals often changes a share by 10 to 60% of itself, and typically moves a centre by 0.1 eV, or by 0.3 for an early metal's d and 0.7 for a metal's p."}, "notes": ["Our DFT code projects the states on free atoms' orbitals, made orthogonal by Löwdin's method, and our own script averages over energy, so counts and shares are approximate.", "A shell's centre is the mean energy of the middle 80% of its filled states, over all its element's atoms, and its marks are the means around their 10% and 90% points. Its count includes its share of the bonds, so a formally empty shell has one too.", "Energies are from the valence-band top, and states are counted down to −17 eV. A shell may have gaps between its marks, so its centre is a mean and needn't be a level. Weight in a distant band can pull a mark far out, and the centre too.", "The shares of the highest filled and the lowest empty state are means over any states that are degenerate with them. Those within 0.3 eV can differ, since a flatter band nearby can outweigh that state.", "The rest of the states lies in shells that aren't named, such as most elements' outer s, or in no orbital, as between the atoms. Most metals' empty p shells aren't projected on, so their neighbours' counts and shares take in part of that weight.", "The empty d shell of Ba is projected on for the shares, and not for the counts.", "The d shell of Ba is wide enough to take in part of the neighbours' states, so its weight in the filled states can be too high.", "These states are calculated without spin–orbit coupling, which would split Ba 5p.", "The remaining notes are on the crystal's structure and ground state.", "The gap in r²SCAN is typically 20 to 30% too narrow, by our tests."], "structure": {"cell": {"a": 19.627, "b": 8.877, "c": 6.944}, "sites": [["Na", "4a", 0, 0, 0], ["Na", "4c", 0.1124, 0.25, 0.2179], ["Ba", "8d", 0.1679, 0.5094, 0.704], ["Ga", "4c", 0.3129, 0.25, 0.7257], ["Ga", "4c", 0.4616, 0.25, 0.8839], ["S", "4c", 0.0593, 0.25, 0.7821], ["S", "4c", 0.2388, 0.25, 0.9741], ["S", "4c", 0.2502, 0.25, 0.4584], ["S", "4c", 0.4574, 0.25, 0.2068], ["S", "8d", 0.1101, 0.5569, 0.2603]], "relaxed_in": "r²SCAN", "starting_structure": "a measured one from the Crystallography Open Database"}, "values": {"filled_shells": {"Ba 5p": {"electrons_per_atom": 6.0, "centre_eV": -12.02, "lower_mark_eV": -12.7, "upper_mark_eV": -11.0}, "Ga 4s": {"electrons_per_atom": 0.9, "centre_eV": -7.34, "lower_mark_eV": -13.3, "upper_mark_eV": -4.7}, "Ga 4p": {"electrons_per_atom": 1.8, "centre_eV": null, "lower_mark_eV": null, "upper_mark_eV": -1.9}, "S 3p": {"electrons_per_atom": 5.0, "centre_eV": -1.68, "lower_mark_eV": -4.1, "upper_mark_eV": -0.6}}, "shares_within_0.3_eV_of_the_valence_band_top_percent": {"S 3p": 91, "Ba 5d": 4, "Ga 4p": 1, "the rest": 3}, "shares_within_0.3_eV_of_the_conduction_band_bottom_percent": {"Ba 5d": 55, "Ga 4s": 12, "S 3p": 10, "Ga 4p": 3, "the rest": 20}, "shares_of_the_highest_filled_state_percent": {"S 3p": 94, "Ba 5d": 2, "Ga 4p": 1, "the rest": 3}, "shares_of_the_lowest_empty_state_percent": {"Ba 5d": 64, "Ga 4s": 10, "S 3p": 6, "Ga 4p": 3, "the rest": 17}}, "ground_state": {"method": "r²SCAN", "program": "our DFT code", "energy_above_hull_meV_per_atom": 0, "magnetic_order": "none"}, "notes_on_the_results": {"notes": ["Part of Ga 4p lies far down, among the s bands, which pull its lower mark down to −12.5 eV, and can pull its centre too, which comes out at −5.99 eV, so neither is given as a value.", "The highest energy at which Ba 5p holds most of the states is −11.83 eV, and the next band begins 0.05 eV above that."]}, "run_times": {"this_property": ["Our DFT code, r²SCAN single point with density of states, 2 runs (48 atoms, 36 k-points, 168-point k-mesh for the density of states): 2.8 to 3.0 min each on 16 vCPUs (AMD EPYC).", "Of these, the runs added for the analysis of the shells (methods run: r²SCAN) used 45 vCPU-minutes.", "Of these, the runs added for the analysis of the band edges (methods run: r²SCAN) used 47 vCPU-minutes.", "A calculation may also rest on runs that weren't added for it."]}}